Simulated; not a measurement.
{"fragment": "SiH2CH3", "formula": "SiCH5", "covered_by": "Cl*, 8 in the cell, or 6.9 a nm²", "face": "NiSi(111)", "about": "Part of a network of reactions for the thermal atomic layer deposition of NiSi on itself. The slab was cut from the crystal at rev-vdW-DF2's lattice (a = 5.156, b = 3.364, c = 5.600 Å), and is 8.2 Å thick, with its lowest 57% of atoms held and Ni and Si outermost. In rev-vdW-DF2 it had the lowest surface energy, by only 1 to 3%, of 39 endings of 9 low-index faces that aren't polar, each in its smallest cell, at chemical potentials midway between those of the film's equilibria with its two neighbouring solids. In rev-vdW-DF2's tests of this slab with Cl, CO and an adatom, a finer k-mesh than the energies' moved an energy of adsorption by up to 0.01 eV (0.8%), a wider cell (where the site was the same) by 0.009 eV (0.7%), and more held layers by 0.03 eV (2.3%), where the percentages are of those energies' mean size.", "method": "Plane-wave PAW DFT in our DFT code. rev-vdW-DF2 made the structures and vibrations, from starts that learned potentials proposed, and r²SCAN+rVV10, optB88-vdW and RPBE are single points on those structures. optB88-vdW is close kin to rev-vdW-DF2, so their agreement shows little. RPBE has no dispersion, so it binds large fragments too weakly, to the slab and to each other. A star marks what is adsorbed. Energies are electronic, with no zero-point energy unless they say so. PET-MAD ran with D3 dispersion. The slab is Ni42Si48, with its lowest 51 atoms held, in a cell of 1.16 nm² by 25 Å, with a dipole correction. Its k-mesh is 2×2 shifted for structures and 3×3 shifted for energies, which are extrapolated from a Gaussian smearing of 0.2 eV. Each energy had a search for lower electronic states. rev-vdW-DF2's also tested for a magnet, and the other methods have spin only where it found one. In a bond or a structure the slab's atoms are marked (s) and the layer's (l), and z is from the slab's highest atom under the layer alone. Atoms count as bonded within 1.22 times the sum of their covalent radii plus 0.1 Å, and hollows of different stacking aren't told apart. Wavenumbers are with the slab held still, so by the reduced mass the stretch of a bond to one of its atoms is too low, by up to about half where that atom is much the lighter. The layer is held still too, so the stretch of a heavy atom's bond to one of its light atoms can be several times too low. The layer's copies are spectators, and whatever the equation names is added to them. Every structure has that same count, which stay whole on the slab but are arranged anew, and its energy is taken against the layer alone, as its own search arranged it, which needn't be the lowest way. What is added can squeeze the spectators into the rest of a small cell, which can cost more than on a wide face at this coverage. Only a metal atom that is added, bare or in a complex, may bond to spectators, and not if one of its ligands is their like. Any other bond to one counts as another species, and so as another step. Whether such a layer would form, or last at a process's temperature, isn't tested here.", "the_layer_alone_in_rev-vdW-DF2": {"copies_by_their_bonds": {"Cl to 1 Si": 6, "Cl to 1 Ni and 1 Si": 2}}, "known_errors": ["Against 9 binding energies of H, O and small molecules on Ru, Rh and Ir, derived from measurements, the mean absolute error was 0.33 eV (29% of the mean size) in rev-vdW-DF2, 0.49 (43%) in r²SCAN+rVV10, 0.33 (29%) in optB88-vdW and 0.29 (25%) in RPBE. In rev-vdW-DF2, all of them were too strong. RPBE's error is mostly that of NH₃ and two alkanes, which it binds too weakly or not at all. In rev-vdW-DF2, 7 differences between them of over 0.2 eV (0.61 on average) were 25% off, and 100% had the right sign. So rev-vdW-DF2 missed our pass mark (0.2 eV and 25%, with differences under 50% off and 85% right in sign). Trends between faces are barely tested. No measured case had a halogen, a precursor or a large ligand, or was on Mo or a compound.", "That check is of clean faces. Among spectators only two values were checked, water's binding among O on Ru and CO's barrier to burning among O on Rh (with 0.44 of a layer, against the measured 0.5), and the mean absolute error was 0.18 eV (20% of the mean size) in rev-vdW-DF2, 0.33 (37%) in r²SCAN+rVV10, 0.18 (21%) in optB88-vdW and 0.27 (30%) in RPBE. These are too few for a pass.", "A lower arrangement may exist. A fragment that is no step's reactant has seldom had such a start.", "Of 161 random states and tops on covered faces, a search twice as long from another seed found one lower by over 0.1 eV for 29 (18%), by 1.12 eV at most, and only a higher one for 25. It found one for 1 of the 2 that had none.", "In 14 random cases with no spin in the narrower cells, VASP's r²SCAN+rVV10 gave the saddles' heights over their two ends within 0.008 eV of this program's on average (1.0% of their mean size), and 0.04 eV at worst."], "search": "The learned potential PET-MAD relaxed 62 starts, and then 32 changes to the lowest. Some were set aside, as it bonded to a spectator (8 starts); a spectator rose out of contact with the slab (2 starts). Another learned potential relaxed the lowest again. DFT relaxed 5 of the proposed structures.", "reaction": "CH4(g) + SiH4(g) → SiH2CH3* + 1.5 H2(g)", "its_energy_eV": {"covered": {"rev-vdW-DF2": -0.4, "r²SCAN+rVV10": -0.53, "optB88-vdW": -0.34, "RPBE": 0.66, "range": "1.19 eV, 247% of their mean size (0.19 eV without RPBE)", "signs": "differ, but only by RPBE's"}, "clean": {"rev-vdW-DF2": -0.72, "r²SCAN+rVV10": -0.8, "optB88-vdW": -0.75, "RPBE": -0.15}}, "rise_from_the_clean_face_eV": {"rev-vdW-DF2": 0.33, "r²SCAN+rVV10": 0.27, "optB88-vdW": 0.41, "RPBE": 0.81, "range": "0.54 eV, 119% of their mean size (0.14 eV without RPBE)", "signs": "agree"}, "in_rev-vdW-DF2": {"bonded": "Si to 1 Ni and 1 Si; H to 1 Ni", "bonded_on_the_clean_face": "Si to 1 Si", "bonds_to_the_slab_Å": {"Si5–Si(s)": [2.35], "Si5–Ni(s)": [2.41], "H7–Ni(s)": [1.6]}, "own_bonds_Å": {"C1–H2": 1.1, "C1–H3": 1.1, "C1–H4": 1.1, "C1–Si5": 1.87, "Si5–H6": 1.49, "Si5–H7": 1.61}, "bader_charge_e": 0.25, "bader_charges_e": {"C1": -0.72, "H2": 0.04, "H3": 0.05, "H4": 0.04, "Si5": 1.98, "H6": -0.63, "H7": -0.51}, "work_function_eV": {"the_layer_alone": 5.57, "with_it": 5.2}, "wavenumbers_cm-1": "68 136 165 191 216 291 519 632 693 734 756 864 1226 1392 1392 1461 1557 2164 2945 3025 3044", "to_the_nearest_spectators_Å": ["H7–Cl(l) 2.58", "H7–Cl(l) 2.78", "H3–Cl(l) 2.92"], "structure_Å": "C1 0.00 0.00 3.18; H2 0.86 -0.37 3.76; H3 -0.62 -0.85 2.87; H4 -0.60 0.66 3.82; Si5 0.61 0.98 1.71; H6 1.53 2.09 2.10; H7 -0.78 1.72 1.35; Si(s) 0.89 -0.13 -0.34; Ni(s) -0.63 1.66 -0.25; Cl(l) -1.45 4.09 2.10; Cl(l) -3.35 0.84 1.94; Cl(l) -2.92 -2.45 2.07"}, "run_times": ["a search for a fragment's layers with the learned potential PET-MAD (106 atoms): 2,197 s on 16 vCPUs (AMD EPYC).", "anneals by molecular dynamics, and relaxations with a learned potential, and not DFT (98 atoms): 112 s on one shared H100.", "relaxations with a learned potential, and not DFT, 2 runs (98 to 105 atoms): 1 s each on one shared H100.", "rev-vdW-DF2 relaxation of a slab in our DFT code, 10 runs (98 to 105 atoms): 70 to 326 s each on 16 vCPUs (AMD EPYC, Intel Xeon).", "rev-vdW-DF2 single point on a slab in our DFT code, with a search for lower electronic states, 3 runs (98 to 105 atoms): 60 to 374 s each on 16 vCPUs (AMD EPYC, Intel Xeon).", "a search for a fragment's poses with the learned potential PET-MAD (97 atoms): 258 s on 16 vCPUs (AMD EPYC).", "a search for a fragment's poses among spectators with the learned potential PET-MAD (105 atoms): 504 s on 16 vCPUs (Intel Xeon).", "r²SCAN+rVV10 single point on a slab in our DFT code, with a search for lower electronic states, 2 runs (98 to 105 atoms): 252 to 278 s each on 16 vCPUs (AMD EPYC, Intel Xeon).", "optB88-vdW single point on a slab in our DFT code, with a search for lower electronic states, 2 runs (98 to 105 atoms): 86 to 129 s each on 16 vCPUs (AMD EPYC, Intel Xeon).", "RPBE single point on a slab in our DFT code, with a search for lower electronic states, 2 runs (98 to 105 atoms): 41 to 53 s each on 16 vCPUs (AMD EPYC).", "rev-vdW-DF2 force constants of an adsorbate by finite differences in our DFT code, 2 runs (105 atoms): 558 to 599 s each on 16 vCPUs (Intel Xeon)."]}